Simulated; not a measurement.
{"formula": "Si3N4", "space_group": "P6_3/m", "property": "point defect", "of": {"defect": "interstitial Li"}, "method": {"name": "r²SCAN supercell at one k-point, searched from several starting structures in PBEsol, corrected for its size, and set against HSE06's band edges, with the energies of the states that are stable or nearly so from a larger supercell of 168 atoms", "program": "VASP 6.6.1, with our DFT code for the band edges and the permittivity, and pydefect 0.10.1 for the correction", "known_error": "This sort of defect wasn't checked systematically, but donors' levels deeper than 0.1 eV were 0.4 eV from measured ones on average, and anion vacancies' 0.6 eV; formation energies were 0.5 eV off for Schottky and Frenkel pairs, nearly all in halides, and a like calculation of neutral oxygen vacancies was 0.8 eV off; those tests had no larger supercell."}, "notes": ["Charges from +1 to −1 were calculated, in a supercell of 84 atoms whose images lie 9.6 Å apart. There, at one mean-value k-point, away from Γ, VASP relaxed five defect structures with PBEsol, and then, with r²SCAN, the best at each charge that the defect held. A relaxation stops, often at its first step in the second functional, once it is predicted to gain under 4 meV more in the first or 8 meV in the second, and that gain is counted. One that runs out of steps may have up to 50 meV left. The size correction (after Kumagai and Oba) uses a static permittivity of 7.7.", "Only its likeliest places were calculated, so a lower one may have been missed. Only the nearest neighbours are listed, so longer bonds may be left out. HSE06 often makes so wide a gap too narrow, by a few tenths of an eV or, in the widest, by over 2 eV, so levels may lie further from one edge or both than is given, and one just inside the true gap may be missed. The edges' error also passes into the formation energies of charged states, and of those with a shallow or localised carrier.", "The remaining notes are on the crystal's structure and ground state.", "The gap in r²SCAN is typically 20 to 30% too narrow, by our tests."], "caution": "Some of these results are doubtful; see the notes after them.", "structure": {"cell": {"a": 7.606, "c": 2.906}, "sites": [["Si", "6h", 0.1755, 0.4061, 0.25], ["N", "2c", "1/3", "2/3", 0.25], ["N", "6h", 0.3303, 0.2991, 0.25]], "relaxed_in": "r²SCAN", "starting_structure": "a measured one from the Crystallography Open Database"}, "values": {"host_band_gap_eV": 5.77, "stable_charges": [1, 0], "further_charges_may_be_stable": true, "transition_levels": [{"charges": "+1/0", "above_valence_band_eV": null, "below_conduction_band_eV": null}], "formation_energy_with_fermi_level_at_valence_band_top_eV": {"+1": -1.79, "0": null}, "formation_energy_with_fermi_level_in_mid_gap_eV": 1.09, "growth_for_these_energies": {"favours_the_defect": "most", "chemical_potentials_from_elements_at_0_K_eV": {"Li": -1.2}, "in_equilibrium_with": ["elemental Si", "solid LiSi₂N₃ from the Materials Project"]}}, "ground_state": {"method": "r²SCAN", "program": "our DFT code", "energy_above_hull_meV_per_atom": 0, "magnetic_order": "none"}, "notes_on_the_results": {"notes": ["Aligned by the mean electrostatic potential, HSE06's valence-band top lies 0.68 eV below r²SCAN's, and its conduction-band bottom 0.11 eV above r²SCAN's, whose gap is 4.98 eV with the supercell's settings. Unless it is said below, a deep level stays put while those edges move, so its depth changes by that edge's shift.", "With r²SCAN, VASP also relaxed the states that are stable or nearly so in a larger supercell, of 168 atoms whose images lie 13.2 Å apart, and corrected them likewise. That changed their energies by +0.01 eV at +1. The results include those changes, while the structures and any other state's energy are the first cell's. Counting from the valence-band top, the first cell alone gave (+1/0) not settled.", "The level (+1/0) isn't settled: at a charge of 0, the search for a trapped electron found only one that has at most a quarter of its orbital on any one atom, and whose depth this method can't give. Such a carrier can still be a small polaron that one atom shares with its neighbours. By r²SCAN or r²SCAN+rVV10, with the self-interaction taken out, most that we examined had over two thirds of their orbital on seven atoms. It isn't known whether the defect can turn negative.", "At a charge of +1, it has 6 N at 2.44 Å and 6 Si at 2.81 Å.", "From its element at 0 K, whatever else that would form, it costs 1.20 eV less.", "These further numbers aren't settled. At a charge of 0 the search for a trapped electron found one that is bound by 0.71 eV, but only 18% of it lies on its leading atom. The distortion that traps the electron costs 1.81 eV, so that its light would peak at 3.25 eV.", "These numbers aren't settled, and are only for information. With the Fermi level at the valence-band top, the formation energy came out at 3.87 eV or less at a charge of 0. A bound isn't a run's energy, but that of the next charge with a weakly bound carrier added.", "N₂ is taken as no richer than at 1000 K and 1 bar, and all else is at 0 K. With the Fermi level less than 1.79 eV above the valence-band top its energy is below zero, so it would form until it had pushed the Fermi level back."]}, "run_times": {"this_property": ["Our DFT code, r²SCAN single point (14 atoms, 72 k-points): 5 s on 4 vCPUs (AMD EPYC).", "Our DFT code, HSE06 single point with band energies (14 atoms, 63 k-points, bands at 6 k-points): 34 s on 16 vCPUs (AMD EPYC).", "Our DFT code, r²SCAN single point with band energies (14 atoms, 160 k-points, bands at 4 k-points): 6 s on 4 vCPUs (AMD EPYC).", "Our DFT code, r²SCAN DFPT Γ-point phonons, permittivity and Born charges with their ground state (14 atoms, 72 k-points, 72-point k-mesh for the density and further k-points of its own for the field's response): 18 s on 16 vCPUs (AMD EPYC).", "pydefect, finite-size charge corrections, 12 runs: 2 to 3 s each on 4 vCPUs (Intel Xeon), summing to 26 s.", "Its runs, timed or not, include those on the perfect crystal, and any on an element, but not those behind its hull of competing phases."]}}